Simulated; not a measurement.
{"formula": "BaCe2CuS5", "space_group": "I4/mcm", "property": "effective masses", "method": {"name": "r²SCAN without spin–orbit coupling or phonons, as the bare bands' conductivity masses, averaged over each edge's carriers at 300 K", "program": "The DFT code and BoltzTraP2 26.3.1"}, "notes": ["A carrier's mass is the harmonic mean over directions.", "The distance to the next band is the least at one k-point, among the states within 0.1 eV of the edge.", "A density-of-states mass is that of one band with both spins which would hold as many carriers.", "The moments are held in their order, which a real crystal may have lost at 300 K. Another order, even of nearly the same energy, can halve or double a heavy mass.", "Values are capped at 50 mₑ. A heavier mass is only rough, and the interpolation's noise can make it far too light.", "Coordinates of k are in the reciprocal axes of the conventional cell.", "The remaining notes are on the crystal's structure and ground state.", "r²SCAN leaves the 4f electron of trivalent Ce at the Fermi level, which can make an insulator a metal. A partly filled 4f shell has several states in r²SCAN, and a calculation can end in one that is up to 0.1 eV per atom above the lowest.", "Beside the open 4f shell of trivalent Ce, Eu or Yb, the gap in r²SCAN usually opens at the 4f levels, and was 4 to 8 times too narrow in our tests on five oxides.", "r²SCAN can choose the wrong magnetic order, or give one to a crystal that really has none."], "caution": "Some of these results are doubtful; see the notes after them.", "values": {"electron_mass_mₑ": 12, "electron_masses_by_direction_mₑ": {"in the ab plane": 9.5, "along c": 28}, "electron_density_of_states_mass_mₑ": 11, "effective_density_of_conduction_states_at_300_K_per_cm3": 9e+20, "conduction_bottom_at": "zone-boundary point k = (0.5, 0.5, 0)", "distance_to_the_next_conduction_band_of_its_spin_eV": 0.0, "distance_to_the_conduction_bottom_of_the_other_spin_eV": 0.65, "hole_mass_mₑ": 35, "hole_masses_by_direction_mₑ": {"in the ab plane": 26, "along c": "over 50"}, "hole_density_of_states_mass_mₑ": 18, "effective_density_of_valence_states_at_300_K_per_cm3": 2e+21, "valence_top_at": "near k = (0.4, 0, 0.15)", "distance_to_the_next_valence_band_of_its_spin_eV": 0.0, "distance_to_the_valence_top_of_the_other_spin_eV": 0.04}, "structure": {"cell": {"a": 7.771, "c": 13.437}, "sites": [["Ba", "4a", 0, 0, 0.25], ["Ce", "8h", 0.1605, 0.6605, 0], ["Cu", "4b", 0, 0.5, 0.25], ["S", "4c", 0, 0, 0], ["S", "16l", 0.1497, 0.6497, 0.367]], "relaxed_in": "r²SCAN", "starting_structure": "a calculated one from the Alexandria database"}, "ground_state": {"method": "r²SCAN", "program": "dft", "energy_above_hull_meV_per_atom": 0, "magnetic_order": "ferromagnetic", "kind_of_order_is_decided_in_this_method": false}, "notes_on_the_results": {"notes": ["Holes, whose edge lies at a point near k = (0.4, 0, 0.15): 25.7 mₑ in the ab plane and 110 along c, with a harmonic mean of 34.5. Their density-of-states mass, that of one band with both spins which would hold as many carriers as all their valleys do, is 18.3 mₑ. At the edge's own wavevector, the next band of its spin lies 0.04 eV lower. Among the states within 0.1 eV of the edge, that vertical distance falls to zero. The other spin's edge lies about 0.04 eV lower.", "HSE06 leaves no gap, so the real crystal may be a semimetal without these band edges.", "The conduction band may be cerium's 4f, which r²SCAN misplaces.", "The remaining notes are on the crystal's structure and ground state.", "The magnetic order is undecided, since the lowest states are too close to rank with confidence."], "on_the_method": {"known_error": "We have no test on magnets or on bands as narrow as its electrons' and holes', whose masses depend strongly on the functional, and whose real carriers often hop as small polarons."}}, "run_times": {"this_property": ["r²SCAN single point with band energies, 6 runs (18 atoms, 128 k-points, spin-polarised): from 30 s (bands at 2 k-points) to 2.8 min (bands at 320 k-points) on 16 vCPUs (Intel Xeon), summing to 8.8 min.", "BoltzTraP2, band interpolation and Boltzmann transport (18 atoms, 23 bands, 197 irreducible k-points): 7 s on 4 vCPUs (AMD EPYC).", "Together these used 2.4 vCPU-hours."]}}